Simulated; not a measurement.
{"formula": "CaGa2P2", "space_group": "P6_3/mmc", "property": "infrared spectrum", "method": {"name": "r²SCAN, from the harmonic vibrations at Γ and the Born charges", "program": "dft", "known_error": "In our tests of r²SCAN on 200 measured infrared and Raman lines of 41 crystals, half of the frequencies were within 1.6% and nine in ten within 7%, soft ones worst, but no intensity was compared with a measurement."}, "notes": ["By symmetry, the optical modes are 2A1g + 2E1g + 2E2g, seen in Raman spectra alone; 2A2u + 2E1u, seen in infrared spectra alone; and 2B1g + 3B2u + 3E2u, seen in neither.", "The lines are at their harmonic, transverse frequencies. Stability away from Γ wasn't calculated. Only some are described one by one, mostly the strongest. Intensities are areas, averaged over directions and for a mole of the formula as it's written. A relative one has the largest as 100, and is null where symmetry forbids the line. Brackets give the direction of the field that is absorbed. Only the main shares of the kinetic energy are given. A line with no motion named may still stretch bonds."], "caution": "The crystal's structure or ground state is in some doubt; see the notes after the results.", "values": {"infrared_active_lines": 4, "strongest_line_cm-1": 302, "its_intensity_km_per_mol": 1646, "total_intensity_km_per_mol": 2635, "highest_polar_longitudinal_frequency_cm-1": 361, "lines": [{"frequency_cm-1": 61, "symmetry": "E2u", "relative_intensity": null, "raman_active": false, "kinetic_energy": "Ga 56%, P 23%, Ca 21%"}, {"frequency_cm-1": 150, "symmetry": "E1u (⊥ c)", "relative_intensity": 3, "raman_active": false, "kinetic_energy": "Ca 79%, Ga 21%"}, {"frequency_cm-1": 225, "symmetry": "A2u (∥ c)", "relative_intensity": 17, "raman_active": false, "kinetic_energy": "Ca 82%, Ga 17%"}, {"frequency_cm-1": 260, "symmetry": "A2u (∥ c)", "relative_intensity": 40, "raman_active": false, "kinetic_energy": "P 73%, Ga 25%"}, {"frequency_cm-1": 302, "symmetry": "E1u (⊥ c)", "relative_intensity": 100, "raman_active": false, "kinetic_energy": "P 74%, Ga 21%", "motion": "stretches Ga–P"}, {"frequency_cm-1": 333, "symmetry": "B2u", "relative_intensity": null, "raman_active": false, "kinetic_energy": "P 60%, Ga 26%"}], "all_absorbing_lines_cm-1": [150, 225, 260, 302], "their_relative_intensities": [3, 17, 40, 100]}, "structure": {"cell": {"a": 3.839, "c": 16.397}, "sites": [["Ca", "2a", 0, 0, 0], ["Ga", "4f", "1/3", "2/3", 0.1754], ["P", "4f", "1/3", "2/3", 0.6154]], "relaxed_in": "r²SCAN", "starting_structure": "a calculated one from the Materials Project"}, "ground_state": {"method": "r²SCAN", "program": "dft", "energy_above_hull_meV_per_atom": 0, "magnetic_order": "none"}, "notes_on_the_results": {"notes": ["The Born charges, as means over directions and each element's atoms, are 2.68 for Ca, 1.74 for Ga and −3.08 for P.", "The remaining notes are on the crystal's structure and ground state.", "In r²SCAN, a gap as narrow as this crystal's is often half the real one, or less."]}, "run_times": {"this_property": ["r²SCAN DFPT Γ-point phonons, permittivity and Born charges with their ground state (10 atoms, 128 k-points, 784-point k-mesh for the field's response in a reduced basis): 3.2 min on 16 vCPUs (AMD EPYC)."]}}